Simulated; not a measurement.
{"material": "amorphous SiO₂/largely crystalline HfO₂ with an oxide layer of 75% Zr and 25% Ga", "family": "dipole layers between amorphous silica and largely crystalline hafnia", "design": {"dopant": "Ga", "codopant": "Zr", "share": 75}, "added_cations_1e14_per_cm2": {"Ga": 1.81, "Zr": 5.44}, "method": "Learned potentials made this structure. NEP89 quenched the two films, and PET-MAD relaxed them, and then, with every mass set to 25 u, melted the middle of the stack at 5000 K, held it at 3200 K for 4.5 ps, cooled it to 1400 K in 9 ps and then to 100 K, and relaxed it. r²SCAN at 500 eV (PAW, Γ point, dipole correction) then relaxed it for up to 12 steps, towards 0.12 eV/Å. Atoms tagged 0 stayed where the potentials put them, and those tagged 2 moved as one body. The undoped stacks' and crystalline oxides' values were calculated beforehand in the DFT code, with the same PAW files. A threshold shift is the vacuum step of a blank, which is the same stack with a layer of HfO₂, less this stack's.", "check_against_measurements": "This method missed its check: for six elements, differences between mean shifts were 0.32 V off, where 0.25 was allowed and predicting no change gives 0.44. That supports a large change's direction, and not its size. The other quantities are unchecked. No measured shift was compared for Ga. No measured shift was compared for Zr.", "limits": "There is no silicon channel, gate metal or fixed charge, and the layer was put at the interface by hand. The potentials have no explicit long-range electrostatics. PET-MAD's energies favour large dipoles more than r²SCAN's do, so it probably exaggerates differences between layers. The slab's free faces can set its gap. The melt's height is fixed by an assumed volume for each oxide, which the added thickness mostly repeats.", "note": "This is one small glass. Its step scatters from glass to glass by 0.6 to 1.2 V, depending on the layer, so only the mean of many is a prediction. A state's shares are as the DFT code divides it among the atoms, and another division would give other shares.", "zero_of_the_shifts": "The blank only adds HfO₂ to HfO₂, which should shift nothing, yet its vacuum step lies 0.26 ± 0.05 V from that of the stack with no layer, for an unknown cause. So the zero of these shifts is unsure by about that much, and those from the blank were mostly more negative than the measured ones. This layer's mean shift is negative from the blank and positive from the stack with no layer, so the calculation doesn't show which way it moves a threshold.", "threshold_shift_of_all_cells_V": {"mean": -0.152, "standard_error": 0.068, "cells": 128, "mean_from_the_stack_with_no_layer": 0.113}, "r2SCAN": {"vacuum_step_hafnia_less_silica_eV": -1.325, "slab_gap_eV": 3.939, "highest_filled_state_shares": {"O": 0.95, "Si": 0.0, "Hf": 0.05, "Zr": 0.0, "Ga": 0.0}, "lowest_empty_state_shares": {"O": 0.34, "Si": 0.01, "Hf": 0.15, "Zr": 0.49, "Ga": 0.01}, "threshold_shift_V": 0.222, "largest_force_left_eV_per_angstrom": 1.129, "dopants": {"Ga": {"effective_coordination_number": 3.87, "oxygen_bond_angstrom": 1.84, "share_of_its_oxygens_on_Si": 0.12, "share_of_its_oxygens_on_Hf": 0.75}, "Zr": {"effective_coordination_number": 5.42, "oxygen_bond_angstrom": 2.089, "share_of_its_oxygens_on_Si": 0.28, "share_of_its_oxygens_on_Hf": 0.69}}, "Si_O_Si_bridges": 43, "oxygens_on_one_Si": 10, "O_O_bonds": 0}, "structure_from_the_learned_potentials": {"cell_angstrom": [10.5, 10.5, 29.0], "elements": "O Si O Si O O Si Si O Si O Si O O O O Si O O O O Si Si O O O Si O O O O O Si O O O O Si O O O O Si O O Si Si Si O O O Si O O Si O O O O O O Si Si O O O O O Si Si Si Si O O O O O Hf O Hf O Hf O O O O Hf O O O Hf O O O Hf Hf O O O O O Hf O O O Hf O O O O O Hf Hf Hf Hf Hf Hf O O Hf O O O O Hf Hf O Hf O O Hf O Hf O O O O Hf Hf Hf O O O O Zr O O Zr O O Zr O O O Ga Zr Zr O O O Ga O O O O Zr O", "tags": "11000111100000111010100001100110101010001001010000001100100111111111110012121112111122121221121111122122122212211212212221221212222211112212121111111111111111111111111", "positions_angstrom": [[3.754, 0.32, 14.458], [7.033, 3.849, 10.907], [5.775, 4.204, 5.634], [0.482, 7.724, 6.277], [7.397, 4.171, 7.644], [0.622, 3.884, 11.483], [5.518, 9.447, 11.013], [6.595, 10.159, 13.853], [2.104, 0.714, 16.379], [7.151, 4.893, 6.197], [1.87, 5.605, 8.513], [2.647, 4.184, 8.523], [4.549, 8.046, 6.535], [10.038, 4.964, 7.509], [6.765, 2.742, 9.727], [6.479, 5.331, 10.539], [6.334, 6.774, 9.915], [0.224, 9.252, 5.733], [7.735, 7.58, 9.654], [6.677, 8.81, 7.648], [6.386, 3.652, 12.376], [1.114, 0.074, 6.186], [10.056, 5.0, 5.878], [2.691, 8.866, 8.438], [0.391, 0.531, 7.554], [2.99, 3.283, 12.513], [1.98, 3.023, 11.315], [0.072, 7.45, 7.853], [1.223, 1.496, 5.404], [10.202, 5.877, 10.031], [8.2, 10.276, 13.665], [8.544, 4.627, 5.373], [2.742, 8.896, 10.07], [0.797, 4.043, 5.397], [3.09, 8.008, 14.064], [3.434, 2.932, 5.689], [6.687, 9.998, 10.004], [5.918, 7.465, 7.166], [4.088, 4.281, 7.788], [10.306, 6.548, 5.395], [2.791, 7.527, 10.943], [8.363, 1.619, 7.739], [0.286, 5.98, 8.533], [8.645, 3.903, 10.906], [2.669, 10.062, 6.239], [9.0, 6.35, 13.972], [9.507, 0.617, 8.361], [7.537, 9.067, 8.994], [5.611, 6.534, 8.458], [2.092, 7.518, 6.225], [8.942, 9.605, 8.466], [4.738, 3.371, 6.591], [6.233, 8.831, 14.635], [9.909, 0.982, 9.909], [7.131, 2.637, 8.129], [1.788, 3.089, 7.651], [9.422, 5.668, 12.589], [5.706, 2.26, 7.362], [6.842, 6.506, 6.229], [8.265, 8.708, 16.711], [5.582, 7.795, 10.966], [9.626, 9.554, 13.606], [7.175, 2.094, 15.7], [8.661, 1.615, 16.095], [2.749, 3.513, 9.976], [1.343, 9.64, 10.32], [5.83, 10.138, 12.432], [4.027, 9.819, 10.516], [0.474, 0.319, 10.95], [9.881, 4.865, 11.268], [1.808, 2.898, 6.013], [3.081, 8.616, 6.873], [5.14, 7.956, 16.889], [2.056, 9.148, 23.623], [8.82, 8.124, 19.585], [5.556, 9.146, 23.619], [5.687, 5.506, 19.816], [0.122, 6.893, 19.529], [9.06, 5.624, 20.002], [3.807, 2.748, 23.185], [9.087, 2.845, 19.717], [3.789, 1.741, 19.447], [2.396, 5.274, 16.05], [2.513, 8.509, 16.455], [3.809, 4.218, 21.794], [7.308, 4.217, 21.803], [3.754, 6.783, 15.816], [2.065, 6.705, 23.567], [3.835, 5.656, 18.005], [0.306, 4.221, 21.806], [7.306, 2.744, 23.189], [9.498, 5.595, 15.34], [5.404, 0.398, 20.048], [9.056, 6.704, 23.574], [4.038, 6.932, 19.54], [0.233, 1.866, 19.507], [4.112, 0.313, 17.868], [0.103, 0.52, 17.892], [2.02, 5.844, 19.832], [2.06, 3.897, 23.615], [7.31, 1.492, 21.603], [5.884, 4.589, 14.079], [3.815, 6.746, 21.609], [0.299, 1.495, 21.608], [5.95, 2.235, 16.814], [5.559, 5.335, 22.091], [0.304, 9.466, 21.809], [7.309, 6.744, 21.612], [5.809, 8.11, 19.427], [3.805, 9.466, 21.802], [9.054, 3.895, 23.623], [5.503, 4.172, 17.838], [2.019, 4.53, 18.054], [3.808, 7.997, 23.196], [2.038, 9.777, 18.059], [0.306, 8.0, 23.202], [9.056, 5.336, 22.099], [0.457, 8.553, 18.426], [5.558, 1.452, 23.555], [7.307, 7.996, 23.199], [3.805, 1.491, 21.603], [9.111, 0.357, 19.995], [7.309, 9.464, 21.805], [5.558, 6.702, 23.568], [9.057, 9.626, 18.277], [0.305, 2.748, 23.193], [5.533, 5.521, 16.056], [5.557, 0.08, 22.086], [0.308, 6.747, 21.617], [9.054, 9.147, 23.627], [2.055, 0.083, 22.092], [5.554, 3.894, 23.616], [7.37, 6.722, 19.514], [2.059, 0.447, 19.831], [7.345, 6.278, 14.17], [1.99, 3.024, 19.514], [2.055, 1.456, 23.56], [9.055, 0.084, 22.093], [7.359, 1.871, 19.481], [2.06, 5.337, 22.093], [5.504, 2.876, 19.489], [9.053, 1.453, 23.566], [0.28, 3.174, 17.437], [1.632, 5.762, 13.176], [2.389, 4.246, 14.146], [3.659, 3.052, 17.618], [10.266, 10.047, 12.202], [4.152, 1.613, 15.905], [0.202, 10.186, 14.713], [7.211, 0.172, 18.26], [6.878, 7.497, 15.986], [7.499, 3.685, 18.003], [0.234, 5.656, 17.945], [3.098, 8.534, 19.156], [2.95, 6.852, 12.616], [9.101, 4.695, 17.105], [0.212, 1.634, 16.0], [7.742, 6.208, 17.583], [1.056, 2.846, 14.756], [4.212, 5.822, 13.82], [5.557, 9.742, 18.558], [6.303, 1.032, 14.755], [9.48, 7.942, 13.865], [1.512, 1.468, 11.396], [7.34, 3.579, 15.103], [2.27, 9.65, 14.821], [4.338, 3.31, 14.839]]}, "structure_after_r2SCAN": {"cell_angstrom": [10.5, 10.5, 29.0], "elements": "O Si O Si O O Si Si O Si O Si O O O O Si O O O O Si Si O O O Si O O O O O Si O O O O Si O O O O Si O O Si Si Si O O O Si O O Si O O O O O O Si Si O O O O O Si Si Si Si O O O O O Hf O Hf O Hf O O O O Hf O O O Hf O O O Hf Hf O O O O O Hf O O O Hf O O O O O Hf Hf Hf Hf Hf Hf O O Hf O O O O Hf Hf O Hf O O Hf O Hf O O O O Hf Hf Hf O O O O Zr O O Zr O O Zr O O O Ga Zr Zr O O O Ga O O O O Zr O", "tags": "11000111100000111010100001100110101010001001010000001100100111111111110012121112111122121221121111122122122212211212212221221212222211112212121111111111111111111111111", "positions_angstrom": [[3.82, 0.863, 14.039], [7.094, 3.885, 10.878], [5.775, 4.204, 5.634], [0.482, 7.724, 6.277], [7.397, 4.171, 7.644], [0.684, 4.005, 11.508], [5.534, 9.468, 10.987], [6.541, 10.21, 13.874], [2.291, 1.133, 16.044], [7.151, 4.893, 6.197], [1.87, 5.605, 8.513], [2.647, 4.184, 8.523], [4.549, 8.046, 6.535], [10.038, 4.964, 7.509], [6.823, 2.755, 9.731], [6.511, 5.365, 10.538], [6.335, 6.787, 9.899], [0.224, 9.252, 5.733], [7.735, 7.592, 9.658], [6.677, 8.81, 7.648], [6.429, 3.694, 12.333], [1.114, 0.074, 6.186], [10.056, 5.0, 5.878], [2.691, 8.866, 8.438], [0.391, 0.531, 7.554], [3.088, 3.455, 12.484], [2.018, 3.12, 11.356], [0.072, 7.45, 7.853], [1.223, 1.496, 5.404], [10.204, 5.939, 10.039], [8.165, 10.048, 13.83], [8.544, 4.627, 5.373], [2.762, 9.012, 10.02], [0.797, 4.043, 5.397], [3.133, 8.501, 13.625], [3.434, 2.932, 5.689], [6.706, 10.02, 9.995], [5.918, 7.465, 7.166], [4.088, 4.281, 7.788], [10.306, 6.548, 5.395], [2.795, 7.577, 10.716], [8.363, 1.619, 7.739], [0.286, 5.98, 8.533], [8.698, 3.984, 10.947], [2.669, 10.062, 6.239], [9.214, 6.52, 14.053], [9.507, 0.617, 8.361], [7.537, 9.067, 8.994], [5.611, 6.534, 8.458], [2.092, 7.518, 6.225], [8.942, 9.605, 8.466], [4.738, 3.371, 6.591], [5.903, 9.051, 14.829], [9.925, 1.059, 9.891], [7.131, 2.637, 8.129], [1.788, 3.089, 7.651], [9.512, 5.745, 12.663], [5.706, 2.26, 7.362], [6.842, 6.506, 6.229], [8.069, 8.837, 17.256], [5.566, 7.818, 10.939], [9.719, 9.676, 13.65], [7.325, 2.346, 15.441], [8.838, 1.859, 15.731], [2.748, 3.488, 9.962], [1.419, 9.81, 10.359], [5.885, 10.089, 12.418], [4.053, 9.902, 10.514], [0.473, 0.441, 10.964], [9.923, 4.962, 11.311], [1.808, 2.898, 6.013], [3.081, 8.616, 6.873], [5.14, 7.979, 17.055], [2.421, 9.963, 23.289], [9.324, 8.918, 19.574], [5.921, 9.961, 23.285], [6.089, 6.413, 19.668], [0.671, 7.619, 19.17], [9.442, 6.395, 19.52], [4.172, 3.564, 22.851], [9.422, 3.669, 19.322], [4.054, 2.384, 19.128], [2.791, 5.908, 15.868], [2.869, 9.085, 16.04], [4.174, 5.033, 21.46], [7.674, 5.032, 21.469], [3.961, 7.426, 15.395], [2.43, 7.52, 23.234], [4.269, 5.736, 18.062], [0.671, 5.036, 21.472], [7.671, 3.559, 22.856], [9.613, 5.872, 15.471], [5.782, 1.199, 19.711], [9.421, 7.519, 23.24], [4.42, 7.477, 19.067], [0.572, 2.55, 19.158], [4.325, 0.734, 17.599], [0.391, 1.089, 17.655], [2.41, 6.438, 19.579], [2.425, 4.712, 23.281], [7.675, 2.307, 21.27], [6.098, 4.974, 13.835], [4.18, 7.561, 21.275], [0.664, 2.31, 21.274], [6.108, 2.441, 16.576], [5.924, 6.15, 21.757], [0.669, 10.282, 21.475], [7.674, 7.56, 21.278], [6.015, 8.924, 19.247], [4.17, 10.281, 21.468], [9.419, 4.711, 23.289], [5.722, 4.482, 17.266], [2.378, 5.069, 17.813], [4.173, 8.812, 22.862], [2.28, 10.287, 17.73], [0.671, 8.815, 22.869], [9.421, 6.152, 21.765], [0.602, 9.103, 17.812], [5.923, 2.268, 23.221], [7.672, 8.812, 22.865], [4.17, 2.306, 21.269], [9.417, 1.181, 19.659], [7.674, 10.279, 21.471], [5.923, 7.517, 23.235], [9.343, 10.249, 18.157], [0.67, 3.564, 22.859], [5.714, 5.951, 15.755], [5.922, 0.895, 21.752], [0.674, 7.562, 21.283], [9.419, 9.963, 23.293], [2.42, 0.899, 21.758], [5.919, 4.709, 23.282], [7.705, 7.666, 19.174], [2.364, 1.093, 19.455], [7.544, 6.645, 14.116], [2.33, 3.65, 19.311], [2.42, 2.272, 23.226], [9.42, 0.899, 21.759], [7.624, 2.556, 19.126], [2.424, 6.152, 21.759], [5.784, 3.559, 19.08], [9.418, 2.268, 23.232], [0.626, 3.638, 17.256], [1.736, 6.054, 13.068], [2.687, 4.644, 14.025], [3.823, 3.398, 17.259], [10.201, 10.151, 12.167], [4.306, 1.946, 15.62], [0.271, 10.505, 14.624], [7.563, 0.818, 17.986], [6.926, 7.654, 16.039], [7.764, 3.904, 17.546], [0.698, 6.24, 17.732], [2.965, 8.881, 18.913], [3.008, 7.118, 12.412], [9.35, 5.23, 17.511], [0.367, 2.096, 15.797], [7.673, 6.403, 17.548], [1.355, 3.276, 14.636], [4.334, 6.21, 13.54], [5.912, 10.48, 18.314], [6.416, 1.22, 14.551], [9.82, 8.074, 13.938], [1.473, 1.581, 11.556], [7.385, 3.867, 14.879], [2.378, 10.165, 14.408], [4.608, 3.774, 14.737]]}, "run_times": ["melt and quench of 2 cells with the learned potential PET-MAD, 64 runs (167 atoms): 3,161 to 8,061 s each on 4 vCPUs (AMD EPYC).", "r²SCAN relaxation, 128 runs (167 atoms): 102 to 1,540 s each on 16 vCPUs (AMD EPYC, Intel Xeon).", "HSE06 single point, 4 runs (167 atoms): 429 to 644 s each on 16 vCPUs (AMD EPYC)."]}